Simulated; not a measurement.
{"formula": "Sr3La4O9", "space_group": "Cc", "property": "orbital make-up of the electronic states", "method": {"name": "r²SCAN, with Löwdin's projections of the states", "program": "our DFT code", "known_error": "In our tests on 61 crystals, our DFT code and VASP agreed within 0.05 eV on a centre and 1 point on a share nine times in ten, but another choice of orbitals often changes a share by 10 to 60% of itself, and typically moves a centre by 0.1 eV, or by 0.3 for an early metal's d and 0.7 for a metal's p."}, "notes": ["Our DFT code projects the states on free atoms' orbitals, made orthogonal by Löwdin's method, and our own script averages over energy, so counts and shares are approximate.", "A shell's centre is the mean energy of the middle 80% of its filled states, over all its element's atoms, and its marks are the means around their 10% and 90% points. Its count includes its share of the bonds, so a formally empty shell has one too.", "What a shell has below the lowest energy that is counted, as in the 2s bands of N, O and F, is left out, so its count can be short.", "Energies are from the valence-band top, and states are counted down to −12 eV. A shell may have gaps between its marks, so its centre is a mean and needn't be a level. Weight in a distant band can pull a mark far out, and the centre too.", "The shares of the highest filled and the lowest empty state are means over any states that are degenerate with them. Those within 0.3 eV can differ, since a flatter band nearby can outweigh that state.", "The rest of the states lies in shells that aren't named, such as most elements' outer s, or in no orbital, as between the atoms. Most metals' empty p shells aren't projected on, so their neighbours' counts and shares take in part of that weight.", "The empty d shell of Sr is projected on for the shares, and not for the counts.", "The d shells of Sr and La are wide enough to take in part of the neighbours' states, so their weight in the filled states can be too high.", "The f shell of La is empty in the free atom, so its count is mixed in from other states, and its weight in the filled states depends much on the projection.", "r²SCAN puts the empty f levels of La too low, so their share of the lowest empty states can be too high.", "The remaining notes are on the crystal's structure and ground state.", "The gap in r²SCAN is typically 20 to 30% too narrow, by our tests."], "structure": {"cell": {"a": 11.781, "b": 7.293, "c": 13.427, "beta": 115.21}, "sites": [["Sr", "4a", 0, 0.0652, 0], ["Sr", "4a", 0.0964, 0.1603, 0.276], ["Sr", "4a", 0.1809, 0.4188, 0.9453], ["La", "4a", 0.0961, 0.3593, 0.6592], ["La", "4a", 0.3056, 0.1249, 0.5674], ["La", "4a", 0.3541, 0.3124, 0.225], ["La", "4a", 0.376, 0.1292, 0.863], ["O", "4a", 0.0643, 0.1377, 0.847], ["O", "4a", 0.0927, 0.2656, 0.4725], ["O", "4a", 0.1281, 0.3467, 0.1071], ["O", "4a", 0.1983, 0.0576, 0.682], ["O", "4a", 0.2924, 0.4299, 0.8196], ["O", "4a", 0.3316, 0.1756, 0.3971], ["O", "4a", 0.3696, 0.1863, 0.0443], ["O", "4a", 0.3823, 0.4195, 0.622], ["O", "4a", 0.481, 0.0244, 0.7516]], "relaxed_in": "r²SCAN", "starting_structure": "a calculated one from the Materials Project"}, "values": {"filled_shells": {"La 5d": {"electrons_per_atom": 1.2, "centre_eV": -1.76, "lower_mark_eV": -2.4, "upper_mark_eV": -0.8}, "La 4f": {"electrons_per_atom": 0.2, "centre_eV": -0.98, "lower_mark_eV": -1.9, "upper_mark_eV": -0.3}, "O 2p": {"electrons_per_atom": 5.0, "centre_eV": -1.2, "lower_mark_eV": -2.2, "upper_mark_eV": -0.3}}, "shares_within_0.3_eV_of_the_valence_band_top_percent": {"O 2p": 89, "La 4f": 3, "La 5d": 2, "Sr 4d": 2, "the rest": 5}, "shares_within_0.3_eV_of_the_conduction_band_bottom_percent": {"La 5d": 58, "La 4f": 21, "Sr 4d": 11, "O 2p": 7, "the rest": 3}, "shares_of_the_highest_filled_state_percent": {"O 2p": 90, "La 4f": 2, "La 5d": 1, "Sr 4d": 1, "the rest": 5}, "shares_of_the_lowest_empty_state_percent": {"La 5d": 60, "La 4f": 15, "Sr 4d": 15, "O 2p": 7, "the rest": 3}}, "ground_state": {"method": "r²SCAN", "program": "our DFT code", "energy_above_hull_meV_per_atom": 38, "magnetic_order": "none"}, "run_times": {"this_property": ["Our DFT code, r²SCAN single point with density of states, 2 runs (32 atoms, 5×5×5 k-mesh, 10×10×10 k-mesh for the density of states): 11 to 12 min each on 16 vCPUs (AMD EPYC).", "Of these, the runs added for the analysis of the shells (methods run: r²SCAN) used 3.3 vCPU-hours.", "Of these, the runs added for the analysis of the band edges (methods run: r²SCAN) used 3.0 vCPU-hours.", "A calculation may also rest on runs that weren't added for it."]}}